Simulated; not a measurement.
{"formula": "Cs3BaMg2Br9", "space_group": "P-3m1", "property": "relaxed structure and formation energy", "method": {"name": "r²SCAN+rVV10", "program": "dft"}, "notes": ["A learned potential took the relaxation's first steps, and DFT finished it. No distortion of lower symmetry was looked for, except any that an order of spins or orbitals brings, so the crystal may be unstable against one.", "The hull is built from a list of measured and predicted phases of these elements, in the same method. Most of those were relaxed by a learned potential and then loosely by DFT, which in a few left the potential's cell as it was.", "A label such as Cs1 counts that element's sites, in the structure's order.", "The formation energy is relative to bcc Cs, bcc Ba, hcp Mg and solid Br₂.", "Our list of phases has no other structure of this formula, so none was compared.", "The gap of a halide in r²SCAN+rVV10 is typically 25 to 35% too narrow, by our tests."], "structure": {"cell": {"a": 7.848, "c": 9.94}, "sites": [["Cs", "1a", 0, 0, 0], ["Cs", "2d", "1/3", "2/3", 0.3115], ["Ba", "1b", 0, 0, 0.5], ["Mg", "2d", "1/3", "2/3", 0.8496], ["Br", "3e", 0.5, 0, 0], ["Br", "6i", 0.1771, 0.8229, 0.6939]], "relaxed_in": "r²SCAN+rVV10", "before_relaxation": {"source": "a calculated one from the Alexandria database", "space_group": "P-3m1", "cell": {"a": 7.992, "c": 10.222}, "sites": [["Cs", "1a", 0, 0, 0], ["Cs", "2d", "1/3", "2/3", 0.2986], ["Ba", "1b", 0, 0, 0.5], ["Mg", "2d", "1/3", "2/3", 0.847], ["Br", "3e", 0.5, 0, 0], ["Br", "6i", 0.1765, 0.8235, 0.6958]]}}, "values": {"formation_energy_eV_per_atom": -2.001, "energy_above_hull_meV_per_atom": 58, "cohesive_energy_eV_per_atom": 3.44, "band_gap_eV": 4.44, "gap_is_direct": false, "least_direct_gap_eV": 4.52, "density_g_per_cm3": 4.08, "volume_Å3_per_atom": 35.35, "magnetic_order": "none", "dimensions_of_bonding": 3, "is_polar": false, "nearest_neighbours_Å": {"Mg–Br": 2.63, "Ba–Br": 3.08, "Cs–Br": 3.84}, "neighbours": {"Cs1": "12 Br (6 at 3.88 and 6 at 3.92 Å) [CsBr₁₂ cuboctahedron]", "Cs2": "12 Br (3 at 3.84, 6 at 3.93 and 3 at 4.35 Å) [CsBr₁₂ cuboctahedron]", "Ba": "6 Br at 3.08 Å [BaBr₆ octahedron, angles 85 to 95°]", "Mg": "6 Br (3 at 2.63 and 3 at 2.71 Å) [MgBr₆ octahedron]", "Br1": "2 Mg at 2.71 Å (180° apart) and 4 Cs (2 at 3.84 and 2 at 3.92 Å)", "Br2": "1 Mg at 2.63 Å, 1 Ba at 3.08 Å and 4 Cs (1 at 3.88, 2 at 3.93 and 1 at 4.35 Å)"}, "lowest_mixture_of_other_formulas": [{"formula": "CsMgBr3", "space_group": "P6_3/mmc", "share_of_atoms": 0.667, "formation_energy_eV_per_atom": -1.908, "structure_is_from": "the Materials Project"}, {"formula": "CsBa2Br5", "space_group": "P2_1/c", "share_of_atoms": 0.267, "formation_energy_eV_per_atom": -2.438, "structure_is_from": "the Materials Project"}, {"formula": "CsBr", "space_group": "Pm-3m", "share_of_atoms": 0.067, "formation_energy_eV_per_atom": -2.06, "structure_is_from": "the Materials Project"}], "energy_above_that_mixture_meV_per_atom": 58}, "notes_on_the_results": {"notes": ["Through its 6 Br, Ba shares corners with 6 Mg. Through its 6 Br, Mg shares corners with 3 Ba and 3 Mg (Mg–Br–Mg 180°). That count leaves out Cs.", "No moments survive from a start with parallel spins.", "The band gap is indirect, from A to Γ. The least direct gap lies at Γ."], "on_the_method": {"known_error": "On compounds with a large volume per atom in our tests, it missed measured formation enthalpies by 0.06 eV per atom and volumes by 1.7% on average. Its competing phases and elements may have used any of our builds. Put on one zero, their energies agreed within 0.13 meV per atom in nine of ten, but about one magnetic run in fifty ended in another state."}}, "run_times": {"relaxation_and_ground_state": ["The learned potential PET-MAD, first guess at the structure, which DFT may not use (15 atoms): 13 s on 4 vCPUs (Intel Xeon).", "r²SCAN+rVV10 single point (15 atoms, 18 k-points, spin-polarised): 40 s on 4 vCPUs (Intel Xeon).", "r²SCAN+rVV10 relaxation (15 atoms, 18 k-points, 5 steps): 35 s on 4 vCPUs (Intel Xeon).", "r²SCAN+rVV10 relaxation (15 atoms, 100 k-points, 2 steps): 11 s on 16 vCPUs (Intel Xeon).", "r²SCAN+rVV10 single point with band energies, 2 runs (15 atoms, 18 k-points): 10 s (bands at 24 k-points) and 12 s (bands at 44 k-points) on 16 vCPUs (Intel Xeon).", "Together these used 15 vCPU-minutes."]}}